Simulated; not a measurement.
{"formula": "Bi2MgMnO6", "space_group": "R3", "property": "band gap and magnetic moments under pressure", "method": {"name": "r²SCAN+U (U = 1.7 eV on Mn), from cells of slightly less and more volume with the shape and atoms relaxed, at 0 K", "program": "dft", "known_error": "In our tests of r²SCAN on nine mostly stiff crystals without moments, the gap's dE/d ln V was on average 1.0 eV from the measured one and its dE/dP 7 meV per GPa, though a soft crystal's error per GPa can be many times that, and those tests say nothing of a magnet's slopes."}, "notes": ["The slopes leave out spin–orbit coupling, which can change them.", "The remaining notes are on the crystal's structure and ground state.", "In our tests on oxides, the gap in r²SCAN with a U missed measured ones by 0.5 eV on average, and was about as often too wide as too narrow.", "r²SCAN+U can choose the wrong magnetic order, or give one to a crystal that really has none."], "structure": {"cell": {"a": 5.511, "c": 13.634}, "sites": [["Bi", "3a", 0, 0, 0], ["Bi", "3a", 0, 0, 0.4987], ["Mg", "3a", 0, 0, 0.225], ["Mn", "3a", 0, 0, 0.7172], ["O", "9b", 0.1075, 0.773, 0.789], ["O", "9b", 0.1162, 0.3635, 0.2947]], "relaxed_in": "r²SCAN+U (U = 1.7 eV on Mn)", "starting_structure": "a calculated one, made by putting other elements into a structure from the Materials Project or the Crystallography Open Database and relaxing it with the learned potential PET-OMat"}, "values": {"gap_slope_with_pressure_meV_per_GPa": 27.1, "gap_slope_with_log_volume_eV": -3.0, "least_direct_gap_slope_with_log_volume_eV": -2.61, "log_moment_slope_with_log_volume": 0.37, "hydrostatic_bulk_modulus_GPa": 111}, "ground_state": {"method": "r²SCAN+U", "program": "dft", "energy_above_hull_meV_per_atom": 11, "band_gap_eV": 1.97, "band_gap_with_spin_orbit_eV": 1.89, "magnetic_order": "antiferromagnetic"}, "notes_on_the_results": {"notes": ["With 2% less and more volume (steps of 0.02 in ln V), and the shape and atoms relaxed, in the same magnetic order, the pressure changes by +2.35 and −2.08 GPa, which is a bulk modulus of 111 GPa. Each 1% of volume changes a by 0.25% and c by 0.50%.", "The r²SCAN+U gap changes by +63 meV when squeezed and by −57 meV when stretched, so dE/d ln V is −3.00 eV and dE/dP is 27.1 meV per GPa.", "The least direct gap changes by +54 meV when squeezed and by −50 meV when stretched, so its dE/d ln V is −2.61 eV and its dE/dP is 23.6 meV per GPa.", "The integral of the spin density's size, which is 0.34 μB per atom, changes by −0.75% when squeezed and by +0.75% when stretched, so d ln m/d ln V is 0.37."]}, "run_times": {"this_property": ["r²SCAN+U relaxation in a fixed cell, 9 runs (20 atoms, 150 k-points, spin-polarised): from 55 s (3 steps) to 2.8 min (5 steps) on 16 vCPUs (AMD EPYC), summing to 15 min.", "r²SCAN+U single point with band energies, 3 runs (20 atoms, 150 k-points, spin-polarised): from 46 s (bands at 97 k-points) to 82 s (bands at 65 k-points) on 16 vCPUs (AMD EPYC), summing to 3.1 min.", "Together these used 4.9 vCPU-hours."]}}